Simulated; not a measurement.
{"material": "amorphous SiO₂/largely crystalline HfO₂ with an oxide layer of 75% La and 25% B", "family": "dipole layers between amorphous silica and largely crystalline hafnia", "design": {"dopant": "B", "codopant": "La", "share": 75}, "added_cations_1e14_per_cm2": {"B": 1.81, "La": 5.44}, "method": "Learned potentials made this structure. NEP89 quenched the two films, and PET-MAD relaxed them, and then, with every mass set to 25 u, melted the middle of the stack at 5000 K, held it at 3200 K for 4.5 ps, cooled it to 1400 K in 9 ps and then to 100 K, and relaxed it. r²SCAN at 500 eV (PAW, Γ point, dipole correction) then relaxed it for up to 12 steps, towards 0.12 eV/Å. Atoms tagged 0 stayed where the potentials put them, and those tagged 2 moved as one body. The undoped stacks' and crystalline oxides' values were calculated beforehand in the DFT code, with the same PAW files. A threshold shift is the vacuum step of a blank, which is the same stack with a layer of HfO₂, less this stack's.", "check_against_measurements": "This method missed its check: for six elements, differences between mean shifts were 0.32 V off, where 0.25 was allowed and predicting no change gives 0.44. That supports a large change's direction, and not its size. The other quantities are unchecked.", "limits": "There is no silicon channel, gate metal or fixed charge, and the layer was put at the interface by hand. The potentials have no explicit long-range electrostatics. PET-MAD's energies favour large dipoles more than r²SCAN's do, so it probably exaggerates differences between layers. The slab's free faces can set its gap. The melt's height is fixed by an assumed volume for each oxide, which the added thickness mostly repeats.", "note": "This is one small glass. Its step scatters from glass to glass by 0.6 to 1.2 V, depending on the layer, so only the mean of many is a prediction. A state's shares are as the DFT code divides it among the atoms, and another division would give other shares.", "zero_of_the_shifts": "The blank only adds HfO₂ to HfO₂, which should shift nothing, yet its vacuum step lies 0.26 ± 0.05 V from that of the stack with no layer, for an unknown cause. So the zero of these shifts is unsure by about that much, and those from the blank were mostly more negative than the measured ones.", "threshold_shift_of_all_cells_V": {"mean": -0.609, "standard_error": 0.068, "cells": 127, "mean_from_the_stack_with_no_layer": -0.345}, "r2SCAN": {"vacuum_step_hafnia_less_silica_eV": 0.406, "slab_gap_eV": 3.596, "highest_filled_state_shares": {"O": 0.95, "Si": 0.01, "Hf": 0.03, "La": 0.01, "B": 0.0}, "lowest_empty_state_shares": {"O": 0.62, "Si": 0.35, "Hf": 0.0, "La": 0.03, "B": 0.0}, "threshold_shift_V": -2.024, "largest_force_left_eV_per_angstrom": 0.203, "dopants": {"B": {"effective_coordination_number": 2.85, "oxygen_bond_angstrom": 1.377, "share_of_its_oxygens_on_Si": 0.17, "share_of_its_oxygens_on_Hf": 0.33}, "La": {"effective_coordination_number": 5.39, "oxygen_bond_angstrom": 2.408, "share_of_its_oxygens_on_Si": 0.5, "share_of_its_oxygens_on_Hf": 0.43}}, "Si_O_Si_bridges": 42, "oxygens_on_one_Si": 12, "O_O_bonds": 0}, "structure_from_the_learned_potentials": {"cell_angstrom": [10.5, 10.5, 29.0], "elements": "O O O O O O Si Si O Si Si O Si Si O O O Si O O O O O Si O Si O O O O O O Si O O Si Si Si O Si O O O O Si O O O Si O O Si Si Si O Si O O O Si O Si O O O Si O O O Si O O O Hf O Hf O O Hf O O O O O Hf Hf O O O O O O Hf O Hf O O O O Hf O O O O O O Hf Hf Hf Hf O O Hf O O O Hf Hf O O O Hf O O O Hf Hf Hf O Hf O O O Hf Hf O O Hf O O O O O Hf O O O La La O O O O La La La O O O B La O O B", "tags": "01001011010111000000111110000110010111011001010100001110001000111111111121122112221212221211211211112221111212112222212221212222212112111211211111111111111111111111", "positions_angstrom": [[6.141, 8.973, 7.334], [0.549, 1.408, 12.472], [9.391, 1.949, 9.094], [10.166, 5.298, 6.288], [0.635, 7.685, 9.958], [6.963, 2.756, 8.447], [8.336, 3.196, 9.269], [9.072, 7.204, 16.46], [1.742, 6.793, 5.516], [4.153, 8.731, 10.523], [8.683, 5.002, 6.894], [8.985, 0.306, 11.166], [1.879, 2.237, 12.0], [2.257, 5.376, 12.857], [5.403, 3.307, 6.489], [3.148, 7.397, 7.693], [1.824, 9.548, 8.017], [3.17, 6.574, 6.288], [3.683, 3.306, 8.467], [4.172, 9.455, 9.083], [4.891, 9.675, 11.621], [9.055, 0.054, 13.738], [9.24, 5.86, 13.162], [3.664, 2.688, 9.962], [6.076, 5.337, 11.131], [0.199, 6.823, 6.038], [8.494, 9.266, 6.61], [4.538, 7.1, 5.56], [6.724, 8.22, 5.039], [4.599, 1.413, 10.366], [3.167, 1.369, 12.565], [7.877, 6.436, 6.673], [0.592, 8.653, 8.604], [2.117, 2.321, 10.386], [10.077, 9.801, 9.088], [9.039, 0.419, 9.553], [1.24, 8.05, 11.449], [8.002, 6.688, 13.801], [7.638, 0.006, 8.848], [6.684, 4.054, 14.686], [3.828, 5.654, 12.638], [3.407, 5.007, 6.54], [8.854, 4.558, 8.468], [5.567, 3.852, 13.429], [5.357, 8.448, 5.977], [1.684, 3.869, 12.434], [4.016, 9.436, 6.319], [2.675, 8.674, 11.172], [8.147, 7.855, 5.828], [7.968, 3.675, 6.209], [6.979, 1.038, 6.501], [7.304, 10.127, 7.322], [4.628, 0.828, 11.912], [5.809, 6.212, 9.713], [7.453, 7.589, 12.575], [4.506, 4.257, 7.455], [0.11, 7.644, 7.44], [5.345, 5.358, 8.369], [10.203, 2.679, 19.646], [3.329, 9.028, 7.768], [9.567, 7.525, 5.06], [6.842, 2.643, 6.837], [8.308, 3.737, 10.756], [0.323, 9.163, 12.198], [4.673, 7.242, 10.256], [9.985, 0.102, 12.449], [4.138, 3.76, 11.068], [2.066, 5.472, 14.493], [7.226, 6.876, 9.472], [5.002, 4.62, 12.13], [1.372, 6.581, 12.18], [8.056, 7.468, 17.748], [10.289, 3.709, 23.959], [3.433, 9.39, 18.789], [10.246, 7.879, 19.518], [10.287, 10.4, 22.434], [5.038, 9.281, 22.146], [6.316, 3.901, 16.238], [5.077, 6.736, 19.843], [5.037, 6.559, 21.947], [5.038, 4.03, 22.137], [6.785, 3.71, 23.957], [10.12, 3.026, 16.52], [8.537, 9.285, 22.141], [5.022, 1.61, 19.911], [6.787, 5.148, 22.427], [10.29, 6.516, 23.899], [10.285, 1.266, 23.911], [8.579, 10.27, 18.259], [1.536, 9.28, 22.142], [6.703, 5.38, 20.203], [3.349, 7.932, 20.201], [1.536, 7.807, 23.531], [3.256, 0.206, 20.367], [3.282, 4.098, 18.629], [8.538, 4.035, 22.145], [5.123, 0.064, 18.641], [7.992, 3.122, 14.426], [7.925, 2.314, 17.987], [6.753, 9.315, 18.535], [5.045, 1.308, 21.95], [8.537, 6.562, 21.945], [3.284, 8.956, 23.961], [3.786, 9.858, 16.534], [0.064, 0.295, 16.485], [10.287, 8.214, 16.657], [6.651, 3.923, 18.336], [1.537, 2.56, 23.536], [8.522, 6.549, 19.735], [5.037, 7.809, 23.534], [1.784, 2.733, 18.097], [1.748, 0.086, 18.408], [10.29, 5.146, 22.428], [3.288, 6.513, 23.903], [1.542, 6.557, 21.945], [10.286, 8.957, 23.958], [3.287, 10.394, 22.433], [0.014, 9.45, 18.169], [6.787, 6.516, 23.902], [6.788, 8.958, 23.96], [8.538, 1.314, 21.95], [1.503, 1.555, 19.867], [1.539, 4.027, 22.141], [6.854, 7.902, 19.966], [3.289, 3.707, 23.958], [3.288, 5.146, 22.428], [8.536, 7.812, 23.529], [5.039, 2.562, 23.532], [3.29, 1.265, 23.902], [8.478, 1.405, 19.771], [1.533, 1.307, 21.953], [5.001, 8.065, 18.153], [1.939, 3.16, 14.964], [6.788, 10.4, 22.435], [10.349, 4.091, 18.194], [10.315, 0.197, 20.216], [3.278, 5.403, 20.258], [8.538, 2.562, 23.536], [1.508, 5.324, 18.316], [3.227, 2.718, 20.181], [6.792, 1.267, 23.91], [10.309, 5.468, 20.284], [6.927, 0.086, 20.273], [1.521, 6.776, 19.773], [5.78, 1.028, 12.973], [5.009, 8.5, 15.051], [4.868, 2.844, 18.275], [3.689, 6.966, 16.461], [8.52, 1.221, 16.085], [3.247, 4.607, 16.379], [6.939, 5.656, 14.427], [6.312, 9.999, 16.328], [6.757, 2.685, 20.076], [2.021, 1.221, 16.28], [8.744, 5.991, 10.803], [10.092, 4.136, 14.551], [9.636, 5.699, 16.231], [2.085, 7.978, 18.031], [4.893, 5.471, 18.23], [2.478, 4.328, 15.326], [6.755, 9.557, 13.641], [8.324, 7.702, 15.044], [8.508, 4.908, 18.489], [5.032, 9.508, 16.006]]}, "structure_after_r2SCAN": {"cell_angstrom": [10.5, 10.5, 29.0], "elements": "O O O O O O Si Si O Si Si O Si Si O O O Si O O O O O Si O Si O O O O O O Si O O Si Si Si O Si O O O O Si O O O Si O O Si Si Si O Si O O O Si O Si O O O Si O O O Si O O O Hf O Hf O O Hf O O O O O Hf Hf O O O O O O Hf O Hf O O O O Hf O O O O O O Hf Hf Hf Hf O O Hf O O O Hf Hf O O O Hf O O O Hf Hf Hf O Hf O O O Hf Hf O O Hf O O O O O Hf O O O La La O O O O La La La O O O B La O O B", "tags": "01001011010111000000111110000110010111011001010100001110001000111111111121122112221212221211211211112221111212112222212221212222212112111211211111111111111111111111", "positions_angstrom": [[6.141, 8.973, 7.334], [0.612, 1.407, 12.417], [9.391, 1.949, 9.094], [10.166, 5.298, 6.288], [0.664, 7.692, 9.954], [6.963, 2.756, 8.447], [8.334, 3.195, 9.278], [9.344, 7.319, 16.163], [1.742, 6.793, 5.516], [4.167, 8.733, 10.524], [8.683, 5.002, 6.894], [8.997, 0.301, 11.16], [1.946, 2.231, 11.956], [2.318, 5.361, 12.753], [5.403, 3.307, 6.489], [3.148, 7.397, 7.693], [1.824, 9.548, 8.017], [3.17, 6.574, 6.288], [3.683, 3.306, 8.467], [4.172, 9.455, 9.083], [4.931, 9.686, 11.583], [9.124, 0.128, 13.718], [9.222, 5.856, 13.036], [3.699, 2.65, 9.931], [6.111, 5.338, 11.035], [0.199, 6.823, 6.038], [8.494, 9.266, 6.61], [4.538, 7.1, 5.56], [6.724, 8.22, 5.039], [4.664, 1.391, 10.272], [3.241, 1.354, 12.484], [7.877, 6.436, 6.673], [0.592, 8.653, 8.604], [2.161, 2.259, 10.333], [10.077, 9.801, 9.088], [9.041, 0.421, 9.551], [1.263, 8.064, 11.452], [8.011, 6.692, 13.71], [7.638, 0.006, 8.848], [6.798, 4.047, 14.538], [3.873, 5.679, 12.5], [3.407, 5.007, 6.54], [8.854, 4.558, 8.468], [5.618, 3.903, 13.348], [5.357, 8.448, 5.977], [1.72, 3.893, 12.256], [4.016, 9.436, 6.319], [2.695, 8.693, 11.179], [8.147, 7.855, 5.828], [7.968, 3.675, 6.209], [6.979, 1.038, 6.501], [7.304, 10.127, 7.322], [4.704, 0.845, 11.83], [5.82, 6.254, 9.671], [7.43, 7.533, 12.455], [4.506, 4.257, 7.455], [0.11, 7.644, 7.44], [5.345, 5.358, 8.369], [10.36, 2.49, 19.45], [3.329, 9.028, 7.768], [9.567, 7.525, 5.06], [6.842, 2.643, 6.837], [8.306, 3.738, 10.753], [0.343, 9.18, 12.184], [4.66, 7.243, 10.227], [10.033, 0.133, 12.423], [4.191, 3.714, 11.032], [2.191, 5.301, 14.387], [7.213, 6.946, 9.402], [5.049, 4.627, 12.039], [1.402, 6.602, 12.189], [8.44, 7.813, 17.504], [10.315, 3.522, 23.673], [3.443, 9.124, 18.414], [10.438, 7.708, 19.214], [10.313, 10.212, 22.148], [5.064, 9.094, 21.86], [6.512, 3.656, 16.061], [5.11, 6.575, 19.567], [5.063, 6.372, 21.661], [5.064, 3.842, 21.851], [6.812, 3.522, 23.67], [10.229, 3.037, 16.258], [8.563, 9.097, 21.855], [5.021, 1.411, 19.636], [6.813, 4.96, 22.141], [10.316, 6.328, 23.613], [10.311, 1.078, 23.624], [8.388, 10.435, 18.007], [1.562, 9.092, 21.856], [6.72, 5.211, 19.97], [3.398, 7.775, 19.926], [1.563, 7.62, 23.245], [3.27, -0.015, 20.027], [3.303, 3.829, 18.325], [8.564, 3.847, 21.859], [5.095, -0.114, 18.335], [8.114, 3.204, 14.122], [8.309, 2.597, 17.929], [6.752, 9.223, 18.318], [5.071, 1.121, 21.664], [8.563, 6.374, 21.658], [3.31, 8.768, 23.675], [3.779, 9.668, 16.217], [-0.185, 0.337, 16.409], [10.65, 8.229, 16.314], [6.676, 3.895, 18.253], [1.563, 2.373, 23.249], [8.668, 6.563, 19.509], [5.063, 7.621, 23.248], [2.05, 2.233, 17.756], [1.657, -0.388, 18.106], [10.316, 4.958, 22.142], [3.314, 6.325, 23.617], [1.568, 6.369, 21.659], [10.312, 8.769, 23.672], [3.313, 10.206, 22.147], [-0.277, 9.407, 17.912], [6.813, 6.328, 23.616], [6.814, 8.77, 23.673], [8.564, 1.127, 21.664], [1.584, 1.253, 19.536], [1.565, 3.84, 21.855], [6.927, 7.751, 19.689], [3.315, 3.519, 23.672], [3.314, 4.958, 22.142], [8.563, 7.624, 23.243], [5.065, 2.374, 23.246], [3.316, 1.077, 23.616], [8.522, 1.341, 19.581], [1.56, 1.12, 21.666], [5.161, 7.899, 17.859], [2.082, 2.926, 14.671], [6.814, 10.212, 22.148], [10.127, 3.933, 18.057], [10.266, -0.003, 19.908], [3.348, 5.21, 19.941], [8.564, 2.374, 23.25], [1.461, 4.88, 18.131], [3.243, 2.517, 19.924], [6.818, 1.08, 23.624], [10.279, 5.281, 20.0], [6.899, -0.051, 20.029], [1.64, 6.491, 19.427], [5.895, 1.099, 12.823], [5.103, 8.436, 14.706], [4.995, 2.695, 18.058], [4.011, 6.686, 16.114], [8.36, 1.429, 15.918], [3.378, 4.314, 16.172], [6.97, 5.688, 14.446], [6.261, 10.073, 15.934], [6.781, 2.513, 19.837], [1.9, 0.895, 15.946], [8.722, 6.016, 10.761], [10.238, 4.158, 14.362], [9.714, 5.778, 15.93], [2.502, 7.345, 17.665], [5.002, 5.287, 17.967], [2.604, 4.066, 15.121], [6.852, 9.583, 13.477], [8.436, 7.796, 14.837], [8.454, 5.118, 18.138], [5.038, 9.446, 15.658]]}, "run_times": ["melt and quench of 2 cells with the learned potential PET-MAD, 64 runs (164 atoms): 2,073 to 5,187 s each on 4 vCPUs (AMD EPYC, Intel Xeon).", "r²SCAN relaxation, 127 runs (164 atoms): 141 to 1,256 s each on 16 vCPUs (AMD EPYC, Intel Xeon).", "HSE06 single point, 4 runs (164 atoms): 614 to 1,033 s each on 16 vCPUs (Intel Xeon)."]}